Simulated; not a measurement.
{"title": "Pt dissolved in CsCl-type RuSi", "series": ["Guests in CsCl-type RuSi, between the sites", "Guests in CsCl-type RuSi, on the Ru site", "Guests in CsCl-type RuSi, on the Si site", "Pt in silicides, between the sites", "Pt in silicides, on a metal's site", "Pt in silicides, on a non-metal's site"], "method": "Plane-wave PAW DFT in our DFT code, in a neutral periodic cell of the ideal crystal, of fixed size, at 0 K, with no zero-point energy or spin–orbit coupling. The learned potential PET-OMat-S 1.0 proposed starting structures, and gives none of the values. r²SCAN relaxed them with quicker settings: a 2×2×2 k-mesh, a smearing of 0.2 eV, coarser grids, larger cores for a host's late metals, and plane waves that fade out around 390 eV. r²SCAN's energies are single points at those structures, on a 6×6×6 mesh (interpolated from a coarser one) with that cutoff at 570 eV and a search for lower electronic and magnetic states, and are extrapolated from a smearing of 0.1 eV to none. PBEsol, RPBE and optB86b-vdW gave single points on the coarse mesh, with spin only where r²SCAN has moments and with those structures stretched to each one's own lattice, and take r²SCAN's correction for the mesh.", "definitions": "A solution energy is that of putting one guest atom in the crystal, and is positive where that costs energy. The guest comes from face-centred cubic Pt. A removed host atom goes to a reservoir at either of two limits. Each is where the host meets that pure element (hexagonal close-packed Ru; diamond-cubic Si) or, if that comes first, where the other element's vacancies cost nothing. Each method has its own limits, which are named as in r²SCAN. These are outer bounds, which ignore antisites, the host's other compounds and any that the guest would form. A relaxation volume is by how much the defect would swell a free crystal, from the cell's pressure. The strain energy is roughly what that swelling would take off the solution energy, and hasn't been taken off. A route's highest saddle includes the making of any vacancy, and so is its activation energy in equilibrium, along its easiest direction. Routes and sites that aren't listed aren't compared, and may be lower.", "known_errors": "These solution energies haven't been checked against measurements. Interstitials' barriers in compounds haven't been checked against measurements. In compounds, activation energies were on average 51% off the measured ones, and 9 of 10 were too high. That misses our mark for the values. In tests, a final mesh 1.6 times as dense moved 9 solution energies by 0.03 eV on average (0.9% of their size, and 0.06 eV at most). Cells of twice the size moved 15 solution energies by 0.05 eV on average (1.4% of their size, and 0.19 eV at most). VASP in our DFT code's place moved 9 solution energies by 0.01 eV on average (0.3% of their size, and 0.03 eV at most).", "doubts": ["Some of these results are doubtful; see the notes after them."], "host": {"name": "CsCl-type RuSi", "structure": "CsCl type", "space_group": "Pm-3m (221)", "r²SCAN lattice constants, Å": [2.914, 2.914, 2.914], "r²SCAN bulk modulus, GPa": 279, "supercell": "108 sites, at least 12.36 Å from their images", "formation energy, eV per atom": {"r²SCAN": -0.65, "PBEsol": -0.71, "RPBE": -0.6, "optB86b-vdW": -0.59}, "r²SCAN mean Bader charges, e": {"Ru": -0.78, "Si": 0.78}, "r²SCAN chemical potentials, in eV from the pure elements'": {"Si-rich": {"Ru": -1.3, "Si": 0.0}}}, "sites": {"on the Ru site": {"solution energy, eV": {"against pure Ru": {"r²SCAN": 1.49, "PBEsol": 1.25, "RPBE": 1.23, "optB86b-vdW": 1.24}, "Ru-rich (where Si vacancies cost nothing)": {"PBEsol": 0.74, "RPBE": 0.5, "optB86b-vdW": 0.66}, "Si-rich": {"r²SCAN": 0.19, "PBEsol": -0.18, "RPBE": 0.03, "optB86b-vdW": 0.06}}, "in r²SCAN": {"guest's nearest atoms' distances, Å": {"Si": [2.6, 2.6, 2.6, 2.6, 2.6, 2.6, 2.6, 2.6], "Ru": [2.88, 2.88, 2.88, 2.89, 2.89, 2.89]}, "guest's Bader charge, e": -1.14, "guest's Bader volume, Å³": 17.4, "guest's moment, μB": 0.0, "relaxation volume, Å³": 4.2, "those distances in the perfect crystal, Å": {"Si": [2.52, 2.52, 2.52, 2.52, 2.52, 2.52, 2.52, 2.52], "Ru": [2.91, 2.91, 2.91, 2.91, 2.91, 2.91]}, "guest's distance from the site, Å": 0.0, "largest move of a host atom, Å": 0.07, "strain energy of the fixed cell, eV": 0.01, "atoms around the guest (x y z from it, Å)": "Si 1.50 -1.50 1.50; Si -1.50 1.50 1.50; Si -1.50 -1.50 1.50; Si -1.50 -1.50 -1.50; Si 1.50 -1.50 -1.50; Si 1.50 1.50 1.50; Si 1.50 1.50 -1.50; Si -1.50 1.50 -1.50; Ru 0.00 2.88 0.00; Ru -2.88 0.00 0.00; Ru 2.88 0.00 0.00; Ru 0.00 -2.89 0.00; Ru 0.00 0.00 -2.89; Ru 0.00 0.00 2.89"}}, "on the Si site": {"solution energy, eV": {"against pure Si": {"r²SCAN": 2.3, "PBEsol": 2.45, "RPBE": 2.18, "optB86b-vdW": 2.19}, "Ru-rich (where Si vacancies cost nothing)": {"r²SCAN": 2.03, "PBEsol": 1.53, "RPBE": 1.71, "optB86b-vdW": 1.59}, "Si-rich": {"r²SCAN": 2.3, "PBEsol": 2.45, "RPBE": 2.18, "optB86b-vdW": 2.19}}, "agreement": "r²SCAN, PBEsol, RPBE and optB86b-vdW put its value against pure Si from 2.18 to 2.45 eV, a spread of 12% of r²SCAN's value.", "in r²SCAN": {"guest's nearest atoms' distances, Å": {"Ru": [2.61, 2.61, 2.61, 2.61, 2.61, 2.61, 2.61, 2.61], "Si": [2.9, 2.91, 2.91, 2.91, 2.91, 2.91]}, "guest's Bader charge, e": -0.54, "guest's Bader volume, Å³": 15.1, "guest's moment, μB": 0.0, "relaxation volume, Å³": 5.2, "those distances in the perfect crystal, Å": {"Ru": [2.52, 2.52, 2.52, 2.52, 2.52, 2.52, 2.52, 2.52], "Si": [2.91, 2.91, 2.91, 2.91, 2.91, 2.91]}, "guest's distance from the site, Å": 0.0, "largest move of a host atom, Å": 0.09, "strain energy of the fixed cell, eV": 0.02, "atoms around the guest (x y z from it, Å)": "Ru -1.50 -1.50 -1.51; Ru -1.50 -1.50 1.51; Ru -1.50 1.50 1.51; Ru 1.50 1.50 -1.51; Ru -1.50 1.51 -1.51; Ru 1.50 -1.50 -1.51; Ru 1.50 1.50 1.51; Ru 1.50 -1.50 1.51; Si 2.90 0.00 0.00; Si 0.00 -2.90 0.00; Si -2.91 0.00 0.00; Si 0.00 2.91 0.00; Si 0.00 0.00 2.91; Si 0.00 0.00 -2.91"}}, "added, as an interstitial": {"solution energy, eV": {"r²SCAN": 7.82, "PBEsol": 7.75, "RPBE": 7.07, "optB86b-vdW": 7.16}, "agreement": "r²SCAN, PBEsol, RPBE and optB86b-vdW put it from 7.07 to 7.82 eV, a spread of 10% of r²SCAN's value.", "in r²SCAN": {"form": "The guest is on a site of Si, 0.29 Å from its centre. Empty or shared site: Si (2.6 Å from the guest). An atom of Si (2.6 Å from the guest) lies off the sites, 2.15 Å from an atom of Si. An atom of Si (2.6 Å from the guest) lies off the sites, 2.15 Å from an atom of Si.", "guest's nearest atoms' distances, Å": {"Si": [2.57, 2.57, 2.77, 2.77, 3.05, 3.06, 3.12], "Ru": [2.64, 2.64, 2.64, 2.64, 2.75, 2.75, 2.75, 2.75]}, "guest's moment, μB": 0.0, "relaxation volume, Å³": 29.6, "atoms around the guest (x y z from it, Å)": "Si 0.00 1.07 2.33; Si 0.00 -1.07 2.34; Ru 1.87 -1.50 1.11; Ru -1.87 -1.50 1.11; Ru 1.88 1.50 1.11; Ru -1.87 1.50 1.11; Ru -1.51 1.47 -1.77; Ru -1.51 -1.47 -1.77; Ru 1.51 -1.47 -1.77; Ru 1.51 1.47 -1.77; Si 0.00 2.76 -0.16; Si 0.00 -2.76 -0.16; Si -3.03 0.00 -0.34; Si 3.04 0.00 -0.34; Si 0.00 0.00 -3.12", "strain energy of the fixed cell, eV": 0.57}}}, "compared": {"Ru-rich (where Si vacancies cost nothing)": {"lowest of these sites": {"r²SCAN": "Ru site", "PBEsol": "Ru site", "RPBE": "Ru site", "optB86b-vdW": "Ru site"}, "each route's highest saddle over the guest on its lowest site, eV": {"as an interstitial": {"r²SCAN": 7.92, "PBEsol": 7.55, "RPBE": 7.07, "optB86b-vdW": 7.09}, "by Ru vacancies": {"r²SCAN": 4.58, "PBEsol": 5.15, "RPBE": 4.42, "optB86b-vdW": 4.74}, "by Si vacancies": {"r²SCAN": 4.19, "PBEsol": 3.46, "RPBE": 3.57, "optB86b-vdW": 3.33}}, "lowest of these routes": {"r²SCAN": "by Si vacancies", "PBEsol": "by Si vacancies", "RPBE": "by Si vacancies", "optB86b-vdW": "by Si vacancies"}}, "Si-rich": {"lowest of these sites": {"r²SCAN": "Ru site", "PBEsol": "Ru site", "RPBE": "Ru site", "optB86b-vdW": "Ru site"}, "each route's highest saddle over the guest on its lowest site, eV": {"as an interstitial": {"r²SCAN": 8.19, "PBEsol": 8.47, "RPBE": 7.54, "optB86b-vdW": 7.69}, "by Ru vacancies": {"r²SCAN": 4.32, "PBEsol": 4.23, "RPBE": 3.95, "optB86b-vdW": 4.14}, "by Si vacancies": {"r²SCAN": 5.0, "PBEsol": 6.22, "RPBE": 4.98, "optB86b-vdW": 5.13}}, "lowest of these routes": {"r²SCAN": "by Ru vacancies", "PBEsol": "by Ru vacancies", "RPBE": "by Ru vacancies", "optB86b-vdW": "by Ru vacancies"}}}, "notes_on_the_results": {"doubts": ["In r²SCAN the guest and a vacancy on the Ru sites still attract by 0.29 eV when 5.05 Å apart. If that comes from the cell's size, that site's solution, binding and activation energies are off by up to as much.", "The route by Ru vacancies has doubts, which its own record lists.", "The route by Si vacancies has doubts, which its own record lists."]}, "run_times": ["r²SCAN relaxation of the perfect supercell, in our DFT code (108 atoms): 90 s on 16 vCPUs (Intel Xeon).", "r²SCAN single points at the full cutoff, on the fine mesh with a search for lower electronic states, and on the coarse mesh, in our DFT code, 8 runs (108 to 109 atoms): 50 to 57 s each on one H100.", "single points in PBEsol, RPBE, optB86b-vdW, in our DFT code, 4 runs (108 to 109 atoms): 10 to 28 s each on one H100.", "relaxations of a reference crystal or molecule in each functional, in our DFT code, 8 runs (1 to 8 atoms): 6 to 31 s each on 8 vCPUs (AMD EPYC, AMD EPYC 9755).", "a search for single sites' forms with the learned potential PET-OMat-S 1.0, which only proposes structures, 2 runs (108 atoms): 49 to 53 s each on 4 vCPUs (AMD EPYC).", "r²SCAN relaxations of one site, in our DFT code, 2 runs (108 atoms): 48 to 60 s each on 8 vCPUs (AMD EPYC 9755).", "a search for forms and paths with the learned potential PET-OMat-S 1.0, which only proposes structures (109 atoms): 624 s on 8 vCPUs (Intel Xeon).", "a stretch of the search for the lowest path, which is many r²SCAN relaxations and elastic bands, in our DFT code (109 atoms): 331 s on one H100."]}